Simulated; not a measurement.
{"formula": "BaCa2ZnS4", "space_group": "Cmcm", "property": "refractive index and optical absorption", "method": {"name": "r²SCAN by independent particles, moved to HSE06's gap, without excitons, local fields, phonons or spin–orbit coupling", "program": "dft", "known_error": "In our tests on 54 crystals with direct gaps over 1.2 eV, it missed the refractive index measured below the gap by 3% on average, while Abbe numbers were about a quarter too high, and absorption near the edge was often only half the measured."}, "notes": ["The onsets share the error of HSE06's gap. In our tests on 150 semiconductors to which it gave 1 to 4 eV, HSE06 missed the measured gap by 0.3 eV on average, and was up to about 1 eV too narrow in ionic ones.", "Coordinates of k are in the reciprocal axes of the conventional cell.", "The remaining notes are on the crystal's structure and ground state.", "The gap in r²SCAN is typically 20 to 30% too narrow, by our tests."], "values": {"refractive_index_at_long_wavelengths": 2.18, "electronic_permittivity": 4.76, "refractive_index_at_589_nm": 2.27, "refractive_index_at_589_nm_by_polarisation": {"along a": 2.28, "along b": 2.27, "along c": 2.25}, "birefringence_at_long_wavelengths": 0.033, "birefringence_at_589_nm": 0.037, "abbe_number": 19, "onset_of_direct_absorption_at_1_per_μm_eV": 3.66, "onset_above_band_gap_eV": 0.62, "onset_of_direct_absorption_at_10_per_μm_eV": 4.52, "direct_absorption_at_589_nm_per_μm": 0, "efficiency_of_an_ideal_solar_cell_0.5_μm_thick_by_direct_absorption_percent": 0.8}, "structure": {"cell": {"a": 4.047, "b": 13.739, "c": 13.954}, "sites": [["Ba", "4c", 0, 0.1118, 0.25], ["Ca", "8f", 0, 0.3702, 0.0508], ["Zn", "4c", 0, 0.8383, 0.25], ["S", "4a", 0, 0, 0], ["S", "4c", 0, 0.4323, 0.25], ["S", "8f", 0, 0.2634, 0.6191]], "relaxed_in": "r²SCAN", "starting_structure": "a calculated one from the Alexandria database"}, "ground_state": {"method": "r²SCAN", "program": "dft", "energy_above_hull_meV_per_atom": 27, "magnetic_order": "none"}, "notes_on_the_results": {"notes": ["Every transition is moved up by 0.59 eV, which makes the least direct gap 3.36 eV, as in HSE06. The band gap in HSE06 is 3.04 eV, and without phonons nothing is absorbed between the two.", "The transition across r²SCAN's least direct gap, at a point near k = (0, 0.78, 0), is weak: its Kane energy 2|p|²/m is 0.12 eV, as a mean over polarisations (0.00 along a, 0.00 along b and 0.37 along c). The first transition at that point whose mean Kane energy is 1 eV or more lies 1.49 eV higher.", "Direct absorption that is under 1 per μm, but can still matter in a thick piece, begins at the least direct gap of 3.36 eV.", "Some polarisation reaches 1 per μm at 3.49 eV, and at 3.82 eV all of them do, a spread of 0.33 eV. By axis, it is first reached at 3.82 eV along a, 3.63 eV along b and 3.49 eV along c.", "Up to 10 eV, the mean ε₂, smoothed, has a peak of 8.9 at 6.3 eV.", "Sunlight (AM1.5G) offers 1.6 mA/cm² above the band gap of 3.04 eV, of which a film 500 nm thick on a mirror, with no reflection at its front, absorbs 0.3 by direct transitions. With only the radiative loss of a perfect absorber with that gap, a film's efficiency would be 0.8%. With so indirect a gap a real film also absorbs with a phonon's help, as silicon does, and could be far more efficient."]}, "run_times": {"this_property": ["HSE06 single point with band energies (16 atoms, 24 k-points, bands at 5 k-points): 38 s on 16 vCPUs (AMD EPYC).", "r²SCAN single point with independent-particle optics, 2 runs (16 atoms, 48 k-points): 29 s (1 k-point for the optics, 62 empty bands) and 9.7 min (102 empty bands) on 4 vCPUs (AMD EPYC).", "Together these used 51 vCPU-minutes."]}}